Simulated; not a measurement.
{"series": "Crystals of M(C9H5F5NO)2 (C9H5F5NO is [O-]C(=Cc1ccccn1)C(F)(F)C(F)(F)F)", "what_changes": "the metal M, or the crystal's form", "about": "These values are gathered from the members' own records, and the series may have further members that aren't given here. A pair of members is compared in the methods that have both. The methods disagree on it if two put it in opposite orders, each by more than any stated margin, and it's otherwise too close to tell if one is within that margin. Signs are counted likewise. A percentage is null where the mean size is within the margin. Agreement between methods doesn't show that they're right.", "quantities": [{"quantity": "the static energy of sublimation, in kJ/mol", "methods_and_checks": ["Plane-wave PAW DFT in VASP 6.6.1, at 520 eV, without spin–orbit coupling. rev-vdW-DF2 relaxed the crystal, with its cell and in its starting symmetry unless a mode at Γ proved clearly unstable, and the free molecule. r²SCAN-D4, r²SCAN+rVV10 and, in all but the dearest crystals, PBE0-D4 are single points on those structures. The compound is taken to stay this crystal and to evaporate whole: melting, other crystal forms, the loss of a ligand and decomposition weren't calculated, so a value doesn't show that it can be sublimed. In a check against measurements, rev-vdW-DF2 met our marks for enthalpies and temperatures, but missed our mark for changes between like compounds. They're mostly halides, carbonyls, cyclopentadienyls and β-diketonates, with no amide or alkoxide. Some vibrations, single points and gases' shapes were redone after its first scores. On 69 measured crystals the enthalpy's mean error was 13% in rev-vdW-DF2, 13% in r²SCAN-D4, 19% in r²SCAN+rVV10 and 11% in PBE0-D4, with biases of +8%, +3%, +17% and +3%. Part of that is the measurements', as two of one compound differ by 13% on average, in the 39 that have several. In rev-vdW-DF2 the change between 92 like pairs was off by 14 kJ/mol (81% of its mean size), with the right sign in 40 of the 53 changes of 10 kJ/mol or more. On 29, the kelvins at which a measured pressure is reached were off by 8%, 12%, 8% and 12%, in that order of methods, and the pressures by a mean 1.0, 1.6, 1.0 and 1.7 powers of ten. For the 16 metal-organics, hypothetical packings included, log10 of the calculated pressure over the measured one averaged +1.2, +1.9, +0.1 and +2.4, and 9 M(acac)3's entropies of sublimation were 12 to 20% too high, which r²SCAN+rVV10's high enthalpies offset. Hypothetical packings were off by 24% in 25 enthalpies and 15% in 6 temperatures, in rev-vdW-DF2. The worst temperature, ZrBr4's, was off by -44%."], "members": [{"member": "Pd(C9H5F5NO)2 in P2_1/c, COD 4327862", "note": "Free Pd(C9H5F5NO)2 has 2 modes under 15 cm⁻¹ in size. Unless it's only a group's turning, such a mode swings too far in the harmonic model, and each may overstate the pressure two to four times.", "rev-vdW-DF2": 156.1, "r²SCAN-D4": 154.4, "r²SCAN+rVV10": 178.2, "PBE0-D4": 148.3}, {"member": "Pt(C9H5F5NO)2 in P2_1/c, hypothetical, packed as its analogue in COD 4327862", "note": "Free Pt(C9H5F5NO)2 has 1 mode under 15 cm⁻¹ in size. Unless it's only a group's turning, such a mode swings too far in the harmonic model, and each may overstate the pressure two to four times.", "rev-vdW-DF2": 156.6, "r²SCAN-D4": 152.9, "r²SCAN+rVV10": 177.1, "PBE0-D4": 149.2}], "agreement": {"margin": 2.0, "all methods": {"on_each_member's_sign": {"agree": 2, "disagree": 0}, "on_each_pair's_order": {"agree": 0, "disagree": 0, "too_close_to_tell": 1}}, "r²SCAN-D4 against rev-vdW-DF2": {"on_each_member's_sign": {"agree": 2, "disagree": 0}, "on_each_pair's_order": {"agree": 0, "disagree": 0, "too_close_to_tell": 1}, "mean_difference": -2.7, "mean_absolute_difference_as_percent_of_the_mean_size": 1.7, "mean_absolute_difference_in_changes_between_members_as_percent_of_their_mean_size": null}, "r²SCAN+rVV10 against rev-vdW-DF2": {"on_each_member's_sign": {"agree": 2, "disagree": 0}, "on_each_pair's_order": {"agree": 0, "disagree": 0, "too_close_to_tell": 1}, "mean_difference": 21.3, "mean_absolute_difference_as_percent_of_the_mean_size": 13.6, "mean_absolute_difference_in_changes_between_members_as_percent_of_their_mean_size": null}, "PBE0-D4 against rev-vdW-DF2": {"on_each_member's_sign": {"agree": 2, "disagree": 0}, "on_each_pair's_order": {"agree": 0, "disagree": 0, "too_close_to_tell": 1}, "mean_difference": -7.6, "mean_absolute_difference_as_percent_of_the_mean_size": 4.9, "mean_absolute_difference_in_changes_between_members_as_percent_of_their_mean_size": null}}}, {"quantity": "the temperature at which the crystal's vapour pressure is 133 Pa, in K", "methods_and_checks": ["Plane-wave PAW DFT in VASP 6.6.1, at 520 eV, without spin–orbit coupling. rev-vdW-DF2 relaxed the crystal, with its cell and in its starting symmetry unless a mode at Γ proved clearly unstable, and the free molecule. r²SCAN-D4, r²SCAN+rVV10 and, in all but the dearest crystals, PBE0-D4 are single points on those structures. The compound is taken to stay this crystal and to evaporate whole: melting, other crystal forms, the loss of a ligand and decomposition weren't calculated, so a value doesn't show that it can be sublimed. Every method shares rev-vdW-DF2's harmonic vibrations. The crystal has no thermal expansion or disorder, which overstates the entropy of sublimation and the pressure. The gas is ideal, with one conformer and any mirror image. Above its melting point the real pressure is the liquid's, which is lower. In a check against measurements, rev-vdW-DF2 met our marks for enthalpies and temperatures, but missed our mark for changes between like compounds. They're mostly halides, carbonyls, cyclopentadienyls and β-diketonates, with no amide or alkoxide. Some vibrations, single points and gases' shapes were redone after its first scores. On 69 measured crystals the enthalpy's mean error was 13% in rev-vdW-DF2, 13% in r²SCAN-D4, 19% in r²SCAN+rVV10 and 11% in PBE0-D4, with biases of +8%, +3%, +17% and +3%. Part of that is the measurements', as two of one compound differ by 13% on average, in the 39 that have several. In rev-vdW-DF2 the change between 92 like pairs was off by 14 kJ/mol (81% of its mean size), with the right sign in 40 of the 53 changes of 10 kJ/mol or more. On 29, the kelvins at which a measured pressure is reached were off by 8%, 12%, 8% and 12%, in that order of methods, and the pressures by a mean 1.0, 1.6, 1.0 and 1.7 powers of ten. For the 16 metal-organics, hypothetical packings included, log10 of the calculated pressure over the measured one averaged +1.2, +1.9, +0.1 and +2.4, and 9 M(acac)3's entropies of sublimation were 12 to 20% too high, which r²SCAN+rVV10's high enthalpies offset. Hypothetical packings were off by 24% in 25 enthalpies and 15% in 6 temperatures, in rev-vdW-DF2. The worst temperature, ZrBr4's, was off by -44%."], "members": [{"member": "Pd(C9H5F5NO)2 in P2_1/c, COD 4327862", "note": "Free Pd(C9H5F5NO)2 has 2 modes under 15 cm⁻¹ in size. Unless it's only a group's turning, such a mode swings too far in the harmonic model, and each may overstate the pressure two to four times.", "rev-vdW-DF2": 474.0, "r²SCAN-D4": 469.0, "r²SCAN+rVV10": 545.0, "PBE0-D4": 449.0}, {"member": "Pt(C9H5F5NO)2 in P2_1/c, hypothetical, packed as its analogue in COD 4327862", "note": "Free Pt(C9H5F5NO)2 has 1 mode under 15 cm⁻¹ in size. Unless it's only a group's turning, such a mode swings too far in the harmonic model, and each may overstate the pressure two to four times.", "rev-vdW-DF2": 467.0, "r²SCAN-D4": 455.0, "r²SCAN+rVV10": 531.0, "PBE0-D4": 444.0}], "agreement": {"margin": 5.0, "all methods": {"on_each_member's_sign": {"agree": 2, "disagree": 0}, "on_each_pair's_order": {"agree": 0, "disagree": 0, "too_close_to_tell": 1}}, "r²SCAN-D4 against rev-vdW-DF2": {"on_each_member's_sign": {"agree": 2, "disagree": 0}, "on_each_pair's_order": {"agree": 1, "disagree": 0}, "mean_difference": -8.5, "mean_absolute_difference_as_percent_of_the_mean_size": 1.8, "mean_absolute_difference_in_changes_between_members_as_percent_of_their_mean_size": 100.0}, "r²SCAN+rVV10 against rev-vdW-DF2": {"on_each_member's_sign": {"agree": 2, "disagree": 0}, "on_each_pair's_order": {"agree": 1, "disagree": 0}, "mean_difference": 67.5, "mean_absolute_difference_as_percent_of_the_mean_size": 14.3, "mean_absolute_difference_in_changes_between_members_as_percent_of_their_mean_size": 100.0}, "PBE0-D4 against rev-vdW-DF2": {"on_each_member's_sign": {"agree": 2, "disagree": 0}, "on_each_pair's_order": {"agree": 0, "disagree": 0, "too_close_to_tell": 1}, "mean_difference": -24.0, "mean_absolute_difference_as_percent_of_the_mean_size": 5.1, "mean_absolute_difference_in_changes_between_members_as_percent_of_their_mean_size": 28.6}}}]}